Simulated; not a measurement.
{"formula": "Nb2O2(Se2O5)(SeO3)2", "space_group": "Pc", "property": "vacancy", "of": {"defect": "O vacancy", "site": ["O", "2a", 0.6775, 0.246, 0.964], "charge": 0}, "method": {"name": "r²SCAN supercell, relaxed in a fixed cell", "program": "dft", "known_error": "In 25 pure metals the vacancy's energy was 0.3 eV from the measured one on average and up to 1.1 eV off, and O's in twelve oxides 0.8 eV and up to 1.9; no alloy or metallic compound was checked, and of magnetic compounds only two oxides, whose O vacancies were 0.3 and 0.9 eV too high."}, "notes": ["It is in a supercell of 76 atoms that repeats every 10.1 Å.", "In the compound the chemical potential of O is at most its element's, and wherever it is lower, the vacancy costs less by as much.", "Only the neutral defect was calculated, though in a crystal with a gap a charged one may cost less.", "An element's sites are numbered in the order in which the structure lists them.", "The remaining notes are on the crystal's structure and ground state.", "The gap in r²SCAN is typically 20 to 30% too narrow, by our tests."], "structure": {"cell": {"a": 11.461, "b": 6.724, "c": 7.59, "beta": 108.95}, "sites": [["Nb", "2a", 0, 0.0043, 0], ["Nb", "2a", 0.3496, 0.4932, 0.8893], ["Se", "2a", 0.0126, 0.4442, 0.7393], ["Se", "2a", 0.336, 0.0567, 0.1524], ["Se", "2a", 0.6613, 0.4824, 0.4333], ["Se", "2a", 0.6739, 0.0709, 0.7794], ["O", "2a", 0.0034, 0.0781, 0.2282], ["O", "2a", 0.011, 0.2871, 0.5592], ["O", "2a", 0.168, 0.4784, 0.8323], ["O", "2a", 0.1828, 0.0144, 0.0538], ["O", "2a", 0.3327, 0.2156, 0.3279], ["O", "2a", 0.3552, 0.4212, 0.6647], ["O", "2a", 0.3595, 0.2133, 0.9899], ["O", "2a", 0.5305, 0.4727, 0.5034], ["O", "2a", 0.5879, 0.0995, 0.3288], ["O", "2a", 0.6775, 0.246, 0.964], ["O", "2a", 0.7669, 0.4157, 0.626], ["O", "2a", 0.8205, 0.0212, 0.3891], ["O", "2a", 0.9921, 0.287, 0.9028]], "relaxed_in": "r²SCAN", "starting_structure": "a calculated one from the Materials Project"}, "values": {"formation_energy_with_its_atom_put_in_its_element_eV": 1.89, "the_same_with_no_atom_moved_eV": 2.36, "element_as": "O₂ molecules", "change_of_net_moment_muB": 0.0}, "ground_state": {"method": "r²SCAN", "program": "dft", "energy_above_hull_meV_per_atom": 0, "magnetic_order": "none"}, "notes_on_the_results": {"notes": ["Of the sites that DFT relaxed, the cheapest is O10.", "Relaxing moves the nearest atoms: 2 Se by 0.17 Å inwards on average. The distances that shorten by 0.4 Å or more, to under 3.6 Å, are 1 Se–Se from 3.24 to 2.72 Å, 2 O–Se from 4.11 to 3.42 Å, 2 O–Se from 4.26 to 3.50 Å, 1 O–O from 3.52 to 3.11 Å, 2 O–O from 4.55 to 3.41 Å, 2 O–O from 3.99 to 3.53 Å and 2 more, which may include new bonds. Further out, 2 O move by 0.6 to 0.8 Å.", "The crystal's gap in r²SCAN is 2.82 eV, and the vacancy leaves 2.0 electrons in it, about 0.9 eV above the valence band.", "A learned potential (PET-OMat) gave DFT its first guesses, and found no other low minimum by pushing the atoms around this vacancy. From the undistorted crystal, DFT reached the same energy. Also relaxed: O9, 0.06 eV higher (its largest move is O's 0.53 Å and its highest filled level lies about 1.2 eV above the valence band); O11, 0.11 eV higher (its largest move is O's 0.41 Å and its highest filled level lies about 1.3 eV above the valence band); O4, 0.67 eV higher (its largest move is Se's 0.53 Å, its shortest new contact is Nb–Se at 3.13 Å and its highest filled level lies about 0.8 eV above the valence band); O3, 0.75 eV higher; O5, 0.90 eV higher; O13, 0.91 eV higher; O7, 0.95 eV higher; O2, 1.05 eV higher; O8, 1.05 eV higher; O12, 1.16 eV higher; O6, whose vacancy moves to a neighbouring O8 site, 2.49 eV higher. A further site was relaxed only with that potential, which puts O1 higher, though it can misrank them."]}, "run_times": {"this_property": ["The learned potential PET-OMat, relaxations of a supercell with a vacancy (75 atoms, 13 defect positions): 5.8 min on 16 vCPUs (AMD EPYC).", "r²SCAN relaxation in a fixed cell, 25 runs (9 k-points): from 34 s (75 atoms, 10 steps) to 3.4 min (75 atoms, 20 steps) on 16 vCPUs, summing to 42 min.", "r²SCAN single point, 64 runs: from 13 s (38 atoms, 36 k-points) to 94 s (75 atoms, 9 k-points, spin-polarised) on 16 vCPUs, summing to 58 min.", "r²SCAN single point (38 atoms, 18 k-points): 21 s on 4 vCPUs (AMD EPYC).", "Together these used 28 vCPU-hours.", "Its runs, timed or not, include those on the perfect crystal, but not any shared ones behind its element's energy."]}}